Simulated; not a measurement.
{"formula": "Li11Co2O8", "space_group": "Pmm2", "property": "electric field gradients and quadrupole couplings", "method": {"name": "r²SCAN+U (U = 2.3 eV on Co)", "program": "dft", "known_error": "In our tests on 74 crystals, none a known magnet or with a U, 83 quadrupole couplings lay typically 10% from the measured ones, but small ones can be far off, and in four salts with nearly degenerate d orbitals Fe's Mössbauer splittings were mostly 1.6 to 3 times too large."}, "notes": ["The gradients are for atoms at rest. Vzz is the tensor's principal value of largest size. A coupling is the size of eQVzz/h, for the isotope's tabulated quadrupole moment Q (Stone, IAEA, INDC(NDS)-0833, 2021). A site's number counts its element's sites in the structure's order.", "The gradients are those of the magnetic state, whose order, uneven filling of the orbitals or slight distortion can give a site a gradient or an asymmetry that the structure's symmetry forbids. Where it makes a site's atoms differ, the largest is given. An NQR line leaves out the hyperfine field of that order, which would split it.", "The remaining notes are on the crystal's structure and ground state.", "In our tests on oxides, the gap in r²SCAN with a U missed measured ones by 0.5 eV on average, and was about as often too wide as too narrow.", "r²SCAN+U can choose the wrong magnetic order, or give one to a crystal that really has none."], "caution": "Some of these results are doubtful; see the notes after them.", "structure": {"cell": {"a": 6.45, "b": 6.488, "c": 4.631}, "sites": [["Li", "1a", 0, 0, 0], ["Li", "1a", 0, 0, 0.4899], ["Li", "1d", 0.5, 0.5, 0.5997], ["Li", "4i", 0.2464, 0.297, 0.0383], ["Li", "4i", 0.2869, 0.2119, 0.5368], ["Co", "1b", 0, 0.5, 0.5458], ["Co", "1c", 0.5, 0, 0.0347], ["O", "2e", 0.2362, 0, 0.2564], ["O", "2f", 0.2494, 0.5, 0.3526], ["O", "2g", 0, 0.2447, 0.7535], ["O", "2h", 0.5, 0.2536, 0.8077]], "relaxed_in": "r²SCAN+U (U = 2.3 eV on Co)", "starting_structure": "a calculated one from the Open Quantum Materials Database"}, "values": {"sites": {"Li1": {"Vzz_1e21_V_per_m2": -0.075, "asymmetry": 0.18, "isotope": "7Li", "quadrupole_coupling_size_MHz": 0.073, "highest_NQR_line_MHz": 0.036}, "Li2": {"Vzz_1e21_V_per_m2": 0.038, "asymmetry": 0.67, "isotope": "7Li", "quadrupole_coupling_size_MHz": 0.037, "highest_NQR_line_MHz": 0.02}, "Li3": {"Vzz_1e21_V_per_m2": 0.095, "asymmetry": 0.43, "isotope": "7Li", "quadrupole_coupling_size_MHz": 0.092, "highest_NQR_line_MHz": 0.047}, "Li4": {"Vzz_1e21_V_per_m2": 0.2, "asymmetry": 0.3, "isotope": "7Li", "quadrupole_coupling_size_MHz": 0.194, "highest_NQR_line_MHz": 0.099}, "Li5": {"Vzz_1e21_V_per_m2": -0.26, "asymmetry": 0.81, "isotope": "7Li", "quadrupole_coupling_size_MHz": 0.255, "highest_NQR_line_MHz": 0.141}, "Co1": {"Vzz_1e21_V_per_m2": -14.4, "asymmetry": 0.05, "Vzz_axis": "along c", "isotope": "59Co", "quadrupole_coupling_size_MHz": 146, "highest_NQR_line_MHz": 31.4}, "Co2": {"Vzz_1e21_V_per_m2": 2.09, "asymmetry": 0.45, "Vzz_axis": "along c", "isotope": "59Co", "quadrupole_coupling_size_MHz": 21.2, "highest_NQR_line_MHz": 4.45}, "O1": {"Vzz_1e21_V_per_m2": 2.49, "asymmetry": 0.5, "isotope": "17O", "quadrupole_coupling_size_MHz": 1.54, "highest_NQR_line_MHz": 0.443}, "O2": {"Vzz_1e21_V_per_m2": 3.08, "asymmetry": 0.79, "isotope": "17O", "quadrupole_coupling_size_MHz": 1.91, "highest_NQR_line_MHz": 0.523}, "O3": {"Vzz_1e21_V_per_m2": 3.46, "asymmetry": 0.71, "isotope": "17O", "quadrupole_coupling_size_MHz": 2.14, "highest_NQR_line_MHz": 0.595}, "O4": {"Vzz_1e21_V_per_m2": 2.97, "asymmetry": 0.02, "isotope": "17O", "quadrupole_coupling_size_MHz": 1.84, "highest_NQR_line_MHz": 0.551}}}, "ground_state": {"method": "r²SCAN+U", "program": "dft", "energy_above_hull_meV_per_atom": 35, "magnetic_order": "antiferromagnetic", "kind_of_order_is_decided_in_this_method": false}, "notes_on_the_results": {"notes": ["By Löwdin's projections, Co1's d orbitals hold 7.00 electrons, and dxy + dx²−y² − (dxz + dyz)/2 − dz² is −0.62, with z along the axis of Vzz; Co2's d orbitals hold 7.31 electrons, and dxy + dx²−y² − (dxz + dyz)/2 − dz² is +0.01, with z along the axis of Vzz. These counts move charge from anions to cations, so they compare only between sites with like neighbours, and to about 0.03 electron. A positive imbalance makes Vzz more positive, but uneven p orbitals, which aren't counted, often outweigh it.", "Where the asymmetry is near 1, Vzz's sign and axis say little.", "The remaining notes are on the crystal's structure and ground state.", "The electrons with a U may settle in several states, and this is the lowest that a search found in this cell."]}, "run_times": {"this_property": ["r²SCAN+U single point with electric field gradients (42 atoms, 96 k-points, spin-polarised): 57 s on 16 vCPUs (Intel Xeon).", "r²SCAN+U single point (42 atoms, 96 k-points, spin-polarised): 63 s on 16 vCPUs (Intel Xeon).", "Together these used 32 vCPU-minutes."]}}